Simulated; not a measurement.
{"formula": "C14H10HgN6S2", "space_group": "C2/c", "property": "lattice thermal conductivity", "of": {"temperature_K": 600}, "method": {"name": "the phonons' Boltzmann equation with three-phonon, four-phonon and isotope scattering, and wave-like tunnelling between branches, on forces from r²SCAN+rVV10", "program": "The DFT code, phono3py 4.13 and FourPhonon 1.3, with our own scripts for the force constants", "known_error": "In our tests near 300 K, some in PBEsol, crystals that were too anharmonic for this method or had imaginary modes came out at 0.3 to 4 times the measured value."}, "notes": ["An element's sites are numbered in the order in which the structure lists them.", "Wavevectors q are in the reciprocal axes of the conventional cell.", "The values leave out spin–orbit coupling.", "The remaining notes are on the crystal's structure and ground state.", "The gap in r²SCAN+rVV10 is typically 20 to 30% too narrow, by our tests."], "caution": "Some of these results are doubtful; see the notes after them.", "values": {"conductivity_W_per_m_K": null}, "structure": {"cell": {"a": 14.257, "b": 6.982, "c": 16.333, "beta": 96.61}, "sites": [["Hg", "4e", 0, 0.008, 0.25], ["C", "8f", 0.0366, 0.4325, 0.6113], ["C", "8f", 0.041, 0.396, 0.1536], ["C", "8f", 0.0501, 0.3731, 0.9294], ["C", "8f", 0.0593, 0.1966, 0.9772], ["C", "8f", 0.1171, 0.3367, 0.3831], ["C", "8f", 0.1282, 0.4928, 0.9266], ["C", "8f", 0.2072, 0.0891, 0.8228], ["N", "8f", 0.0101, 0.0778, 0.5257], ["N", "8f", 0.0341, 0.2822, 0.3433], ["N", "8f", 0.2421, 0.1045, 0.8908], ["H", "8f", 0.0998, 0.3489, 0.6083], ["H", "8f", 0.1072, 0.3456, 0.1856], ["H", "8f", 0.1256, 0.1699, 0.0159], ["H", "8f", 0.176, 0.2399, 0.3804], ["H", "8f", 0.1961, 0.4537, 0.9588], ["S", "8f", 0.1619, 0.0666, 0.7249]], "relaxed_in": "r²SCAN+rVV10", "starting_structure": "a measured one from the Crystallography Open Database"}, "ground_state": {"method": "r²SCAN+rVV10", "program": "dft", "energy_above_hull_meV_per_atom": 309, "magnetic_order": "none"}, "notes_on_the_results": {"notes": ["The conductivity isn't settled, since at 600 K the calculated widths of its phonons are on average 52.1% of their frequencies, counting none as over 100%, and we trust this perturbation theory only up to 8%. Without four-phonon scattering, whose calculated rates are unsure once they are so high, the mean width would be 8.5%. The fitted force constants give no imaginary phonon.", "Much of the heat would pass by tunnelling between modes, which this method overestimates in a crystal of weakly bound layers, chains or molecules. The solution itself came to 3.54 W/(m K), as a mean over directions. That and the figures below may be far off, and count as no values. In our tests, crystals that were too anharmonic mostly came out at 0.4 to 0.9 times their measured conductivities, but CuI at 4 times. The force constants were fitted to the forces in 70 randomly displaced supercells, with Born charges found by perturbation theory with r²SCAN.", "By direction, the solution came to 5.09 W/(m K) along a, 2.34 along b and 2.74 along c, and its principal values are 1.81, 2.34 and 6.48. The lowest lies 26° from c. The lowest isn't settled, since much of it is tunnelling between modes, which this method overestimates across weakly bound layers or chains. The middle principal value, 2.34, may be too high, since 100% of it is tunnelling between modes, which this method overestimates across weakly bound chains or molecules.", "The heat capacity is 2.25 MJ/(m³ K). In displacements as large as classical thermal motion's, the cubic forces are 19% of the harmonic ones. The strongest bonds set that figure, which says little of a loosely held atom. Over all the modes, most of which carry little heat, the phonons' widths are on average 52.1% of their frequencies, and would be 8.5% without four-phonon scattering. Four-phonon collisions make 74% of the scattering of those that carry the heat.", "Half of the heat is carried by phonons below 29 cm⁻¹, and nine tenths below 270, in a spectrum that reaches 3221 and whose widest gap runs from 2169 to 3094. Half is carried by free paths of over 0.13 nm, in modes that hold 1.2% of the heat capacity. Half is carried by phonons that are faster than 1.0 km/s, and half by those that live longer than 0.17 ps. These medians follow whichever modes still carry the heat, so more scattering can raise them.", "By frequency, in steps of 100 cm⁻¹ from zero, the shares of the heat are 75, 14, 2, 1, 1 and 2%, with 4% above 600. By branch, counted from the lowest at each wavevector, the first 6 carry 18, 10, 19, 2, 6 and 2%, and the other 192 together 42%.", "These are the 8 modes with the largest shares of the heat on this mesh of 90 wavevectors, each with its number of equivalent wavevectors, its frequency, speed and lifetime, and their joint share: branch 1 at q = (0, 0, 1/3), ×2, 9 cm⁻¹, 1.3 km/s, 1.9 ps, 7.8%; branch 3 at q = (0, 0, 1/3), ×2, 17 cm⁻¹, 2.4 km/s, 0.51 ps, 6.9%; branch 1 at q = (0, 1/5, 0), ×2, 11 cm⁻¹, 1.2 km/s, 0.77 ps, 4.3%; branch 3 at q = (0, 2/5, 1/3), ×4, 29 cm⁻¹, 1.3 km/s, 0.55 ps, 3.5%; branch 2 at q = (1/3, 1/5, 1/3), ×4, 18 cm⁻¹, 1.3 km/s, 0.31 ps, 2.2%; branch 2 at q = (1/3, 0, −1/3), ×2, 13 cm⁻¹, 1.2 km/s, 0.50 ps, 2.0%; branch 3 at q = (1/3, 2/5, −1/3), ×4, 29 cm⁻¹, 0.98 km/s, 0.48 ps, 1.7%; branch 5 at q = (1/3, 0, 0), ×2, 26 cm⁻¹, 1.8 km/s, 0.28 ps, 1.6%. The modes nearest Γ also stand for the longer waves that the mesh misses, so their shares, and those of the lowest frequencies, depend on the mesh. The four-phonon rates are sampled at random, so the lifetime and share of a mode that is scattered mostly that way can be far off.", "It would be 2% higher without four-phonon scattering, the same with one isotope of each element, and the same by relaxation times. Tunnelling between modes gives 100% of it, or 3.5 W/(m K), which is left out of the shares of the heat above. In grains of 100 nm, whose walls scatter every phonon, it is 3.54 W/(m K), or 100% as much. That includes 3.5 W/(m K) of tunnelling, which was calculated again with the walls' scattering added to the modes' widths. Of the heat in those grains, tunnelling aside, half is carried below 29 cm⁻¹ and nine tenths below 270, and the lowest three branches carry 47%. Tunnelling isn't calculated again for the mean values without four-phonon scattering and with one isotope of each element, but is held at 3.5 W/(m K).", "By the fitted force constants, the lowest optical mode at Γ is 21 cm⁻¹, with 31% of its kinetic energy on C, 28% on S, 20% on N (11% on N1) and 19% on Hg; and the lowest mode of the waves that double the cell, at q = (0, 0, 1/2), is 11 cm⁻¹, with 49% of its kinetic energy on Hg, 21% on S and 20% on C. Under 40 cm⁻¹ the fit can be off by tens of cm⁻¹, and can hide a weak instability. A mode can be low because its atoms are heavy, so these shares needn't show which atom is held most loosely.", "At 600 K its phonons are strongly damped. Heat then also shifts their frequencies, which is left out, and can change the value by a third or more. The widths and the four-phonon share may be too high, and the conductivity too low, since the crystal has stiff bonds, with phonons up to 3221 cm⁻¹, and where such bonds swing, as in a molecular ion, this method can overstate four-phonon scattering. Hydrogen's zero-point motion is large, and its effect on the force constants is left out. In our test, r²SCAN gave LiH 1.5 times its measured conductivity, and NaH 3 times a pressed pellet's.", "In its harmonic spectrum, by frozen waves, a mode at Γ or on the zone's boundary is too soft, beside the calculation's noise, to be sure of its frequency or that it's real."]}, "run_times": {"this_property": ["Drawing of randomly displaced supercells: 14 s on 4 vCPUs (AMD EPYC).", "r²SCAN+rVV10 single point, 74 runs: from 6 s (198 atoms, 1 k-point) to 47 s (330 atoms, 2 k-points) on 16 vCPUs, summing to 19 min.", "r²SCAN DFPT permittivity and Born charges with their ground state (66 atoms, 24 k-points, further k-points of its own for the field's response): 28 s on 16 vCPUs (AMD EPYC).", "phono3py and FourPhonon, phonon Boltzmann transport with three-phonon scattering and randomly sampled four-phonon processes, after a fit of force constants to given forces (66 atoms, 90 three-phonon q-points): 25 min on 32 vCPUs (AMD EPYC).", "Together these used 18 vCPU-hours."]}}